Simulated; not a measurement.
{"formula": "Rb2SrV4O12", "space_group": "P4/nbm", "property": "large polarons", "method": {"name": "r²SCAN, by Fröhlich's model and Feynman's solution of it, from the band masses, the Born charges and the vibrations at Γ", "program": "dft", "known_error": "In our tests on six simple semiconductors and halides, the electrons' coupling lay within 20% of the value that follows from measurements in five (listed by Devreese, arXiv:cond-mat/0004497) and was half of it in CuCl (whose measured phonon we took from memory), and holes, edges of d or f bands and compounds of Pb, Bi or Po weren't tested."}, "notes": ["Masses are in electron masses, at the polar phonons' energy from each band edge, and α is the Fröhlich coupling. The model leaves out short-range forces, which can trap a carrier whatever its α.", "The remaining notes are on the crystal's structure and ground state.", "In a chromate or an alkali metal's vanadate, the gap in r²SCAN can be too wide, as four were by 15 to 23% in our tests."], "caution": "Some of these results are doubtful; see the notes after them.", "structure": {"origin_choice": 2, "cell": {"a": 11.063, "c": 5.488}, "sites": [["Rb", "4e", 0, 0, 0], ["Sr", "2a", 0.25, 0.25, 0], ["V", "8l", 0.5284, 0.25, 0.5], ["O", "8m", 0.1217, 0.8783, 0.4322], ["O", "16n", 0.0559, 0.2208, 0.261]], "relaxed_in": "r²SCAN", "starting_structure": "a calculated one from the Materials Project"}, "values": {"electron_frohlich_coupling": null, "electron_polaron_binding_meV": null, "electron_polaron_mass_m_e": null, "hole_frohlich_coupling": null, "hole_polaron_binding_meV": null, "hole_polaron_mass_m_e": null, "mean_longitudinal_polar_phonon_meV": null}, "ground_state": {"method": "r²SCAN", "program": "dft", "energy_above_hull_meV_per_atom": 2, "magnetic_order": "none"}, "notes_on_the_results": {"notes": ["A polar vibration is so soft that the coupling depends on small errors in the forces. The lowest polar one lies at 13 cm⁻¹, and its kinetic energy is 52% O and 40% Rb. Adding (2.5 meV)² to the square of each vibration's energy changes the coupling by more than our limit of 8%.", "ε∞ is 3.05 and ε₀ is too large to be sure of, and 1/ε∞ − 1/ε₀, as a mean over directions, is 0.241. The longitudinal polar modes that screen most lie between 2 and 124 meV. One mean stands for them only roughly. Of all this, only ε∞ counts as a value.", "Electrons, at Γ: the conductivity mass is 3.0, and α uses ⟨√m⟩² = 3.1. Summed over the polar modes, α is 13.27, and with a mean phonon of 23 meV the length √(ħ/2mω) is 7.4 Å. The polaron is bound by 488 meV, and its mass is 1300. The polaron's binding and mass are unsure, since so strongly coupled a carrier may well trap itself and hop, which a large polaron's model doesn't describe. None of these numbers for the electrons counts as a value, since they rest on that soft vibration.", "Holes, at Γ: the conductivity mass is 4.6, and α uses ⟨√m⟩² = 4.8. Summed over the polar modes, α is 15.64, and with a mean phonon of 24 meV the length √(ħ/2mω) is 5.8 Å. The polaron is bound by 686 meV, and its mass is 6800. With the band's anisotropy, the coupling is taken to add to the polaron's mass as α = 17.27 would in a round band. The polaron's binding and mass are unsure, since so strongly coupled a carrier may well trap itself and hop, which a large polaron's model doesn't describe. None of these numbers for the holes counts as a value, since they rest on that soft vibration.", "The lowest vibration at Γ, at 13 cm⁻¹, is too near zero to tell whether the crystal would distort."]}, "run_times": {"this_property": ["r²SCAN DFPT Γ-point phonons, permittivity and Born charges with their ground state (38 atoms, 12 k-points, further k-points of its own for the field's response): 3.0 min on 4 vCPUs (Intel Xeon 6975P-C).", "r²SCAN single point with band energies (38 atoms, 12 k-points, bands at 49 k-points): 40 s on 16 vCPUs (Intel Xeon).", "Together these used 23 vCPU-minutes."]}}